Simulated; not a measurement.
{"formula": "Ba6Bi2NF", "space_group": "Fm-3m", "property": "band gap", "method": {"name": "HSE06, without phonons or spin–orbit coupling", "program": "dft", "known_error": "In our tests HSE06 closed several narrow gaps, of up to 0.3 eV, and an optical one of 0.75 eV. A zero can also be false where the real crystal has a lower symmetry."}, "notes": ["The calculation keeps the crystal's symmetry, so it could miss a gap that needs orbitals or charges to order, or atoms to pair."], "values": {"band_gap_eV": 0.0, "band_gap_with_spin_orbit_eV": null}, "structure": {"cell": {"a": 10.932}, "sites": [["Ba", "24e", 0.2433, 0, 0], ["Bi", "8c", 0.25, 0.25, 0.25], ["N", "4a", 0, 0, 0], ["F", "4b", 0.5, 0.5, 0.5]], "relaxed_in": "r²SCAN+rVV10", "starting_structure": "a calculated one from the Alexandria database"}, "ground_state": {"method": "r²SCAN+rVV10", "program": "dft", "energy_above_hull_meV_per_atom": 56, "band_gap_eV": 0.0, "band_gap_with_spin_orbit_eV": 0.0, "magnetic_order": "none"}, "notes_on_the_results": {"notes": ["HSE06 with spin–orbit coupling wasn't run, since so plain a metal would have no gap with it either."]}, "run_times": {"this_property": ["HSE06 single point with band energies (10 atoms, 4×4×4 k-mesh, bands at 1 k-point): 21 s on 16 vCPUs (AMD EPYC)."]}}